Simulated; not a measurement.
{"material": "amorphous Ge₁₉Sn₅Se₇₆", "family": "selector and phase-change alloys", "design": {"base": "Se", "second": "Sn", "second_percent": 5, "third": "Ge", "third_percent": 19, "fourth": null, "fourth_percent": 0}, "nominal_atomic_percent": {"Ge": 19.0, "Se": 76.0, "Sn": 5.0}, "method": "One cell of this glass, which learned potentials quenched from the melt and DFT then relaxed. One cell's values scatter about the glass's. The melts were cooled under a load, which was chosen to bring six trial glasses near their measured densities. So fast a quench leaves more disorder than a real glass has, and the composition may really crystallise or unmix. VASP then calculated the cells in r²SCAN+rVV10 at one k-point, without spin. A learned potential proposes how the ions follow a strain or a field, and directions in which it slides are pinned. That can leave one cell's modulus a fifth too high. The moduli are Voigt's averages, an upper bound. Neighbours are counted within 0.4 Å of the sum of their covalent radii but not across four-membered rings, and their means are over the atoms. The mean bond length averages each kind of bond's median. The formation energy is from the elements' crystals and molecules, with no correction. The electrons' responses are plain r²SCAN's. The spectrum is of independent electrons on a finer mesh, with the empty bands raised by HSE06's shift. Tauc's line is fitted where α is 100,000 to 400,000 per cm. The index is at 1550 nm, from that spectrum alone. The index leaves out the defects' absorption, below the Tauc gap or under 0.25 eV in r²SCAN. A nearly gapless cell's index can be a fifth from the others'.", "check_against_measurements": {"summary": "Against measurements on chalcogenide films and glasses, this method's mean error, and its root-mean-square error in a change, were: density 3% low and 4% (32 cases, and 1 with no value); Young's modulus 14% low and 20% (32 cases); index 7% high and 11% (18 cases); dielectric constant κ 4% high and 24% (8 cases, and 2 with no value); Tauc gap 22% low and 29% (27 cases). Over amorphous materials of all sorts, they were 1% high and 2% for 50 bond lengths, and 1% high and 13% for 53 coordination numbers. Between like materials the Tauc gap did no better than predicting no change. There were too few cases to judge dielectric constant κ. No formation energy or thermal conductivity was compared.", "properties": {"density": {"bar": "met", "least_change_taken_as_resolved": "10%"}, "Young's modulus": {"bar": "missed, with an error in a change of 20%, against a bar of 13% and 44% for predicting no change", "least_change_taken_as_resolved": "22%"}, "refractive index": {"bar": "missed, with an error in a change of 11%, against a bar of 3.5% and 22% for predicting no change", "least_change_taken_as_resolved": "13%"}, "mean bond length": {"bar": "missed, with an error in a change of 2.7% among films, against a bar of 2% and 22% for predicting no change", "least_change_taken_as_resolved": "4%"}, "mean coordination number": {"bar": "missed, with an error in a change of 13% (15% among films), against a bar of 10% and 69% for predicting no change", "least_change_taken_as_resolved": "17%"}}, "failed": {"Tauc gap, between like materials": "an error in a change of 29%, against a bar of 9% and 24% for predicting no change"}}, "atoms_in_the_cell": {"Ge": 19, "Se": 76, "Sn": 5}, "density_g_per_cm3": 4.301, "youngs_modulus_gpa": 11.336, "mean_coordination": 2.48, "mean_bond_length_angstrom": 2.403, "formation_energy_ev_per_atom": -0.145, "bulk_modulus_gpa": 11.162, "shear_modulus_gpa": 4.259, "failures": [], "structure_from_the_learned_potential": {"cubic_cell_side_angstrom": 14.513, "positions_angstrom": {"Ge": [[13.385, 11.531, 1.832], [2.744, 2.075, 2.12], [0.816, 9.747, 8.099], [5.502, 2.762, 0.022], [13.156, 8.853, 14.021], [4.454, 0.593, 4.235], [3.04, 7.163, 7.469], [11.014, 4.265, 0.756], [4.76, 8.668, 5.419], [0.757, 1.804, 9.566], [1.062, 13.272, 11.445], [1.754, 8.42, 0.989], [4.305, 11.878, 12.455], [13.486, 14.391, 4.182], [7.65, 11.403, 13.716], [5.938, 4.774, 11.634], [8.245, 4.98, 14.219], [3.479, 4.196, 9.257], [11.763, 1.663, 8.302]], "Se": [[11.373, 3.247, 2.879], [9.826, 14.141, 12.375], [3.109, 1.882, 9.219], [0.399, 2.574, 2.297], [11.28, 11.101, 2.867], [6.483, 9.7, 10.789], [13.765, 10.669, 9.65], [0.868, 10.892, 11.344], [9.501, 11.017, 10.042], [5.266, 7.982, 7.635], [2.512, 11.088, 3.485], [11.509, 8.443, 12.394], [9.954, 12.008, 13.323], [11.982, 9.844, 6.699], [2.472, 8.012, 5.341], [8.169, 9.166, 1.657], [8.05, 3.655, 4.333], [6.073, 11.775, 6.947], [9.809, 6.311, 0.863], [0.363, 14.02, 9.344], [2.651, 11.196, 7.806], [13.348, 11.212, 14.023], [13.959, 12.836, 5.869], [6.617, 3.397, 6.145], [13.889, 2.63, 7.796], [10.442, 13.277, 2.5], [6.306, 0.873, 1.059], [4.128, 6.102, 12.418], [13.153, 4.617, 14.297], [0.549, 9.884, 2.778], [14.15, 13.736, 1.995], [8.357, 11.985, 6.5], [6.259, 4.822, 0.944], [14.321, 14.215, 13.265], [6.407, 12.979, 12.52], [0.172, 2.859, 11.631], [4.169, 9.941, 11.066], [12.623, 8.167, 1.723], [5.759, 4.795, 9.281], [6.147, 2.524, 12.259], [3.291, 13.912, 11.853], [9.53, 2.971, 13.986], [12.446, 5.081, 3.889], [10.492, 2.486, 6.498], [3.131, 2.887, 14.465], [10.434, 6.427, 6.391], [14.248, 9.168, 6.08], [13.005, 1.29, 12.174], [11.604, 13.807, 8.363], [7.83, 8.285, 3.753], [7.148, 11.35, 1.535], [0.128, 1.934, 4.537], [2.722, 4.853, 7.143], [10.232, 7.105, 8.553], [4.094, 2.938, 3.864], [7.409, 0.2, 8.915], [3.342, 14.492, 6.252], [5.281, 10.96, 4.91], [9.211, 10.257, 7.796], [3.14, 14.283, 2.426], [3.257, 11.481, 0.063], [1.628, 7.836, 9.246], [0.747, 7.964, 13.404], [5.714, 7.242, 3.774], [12.533, 6.898, 9.226], [2.369, 5.134, 11.176], [1.864, 6.332, 2.11], [10.719, 2.285, 10.409], [6.668, 14.383, 4.532], [7.864, 6.038, 12.131], [3.925, 9.319, 0.745], [9.068, 3.818, 9.776], [11.072, 14.47, 4.404], [7.25, 9.177, 12.931], [10.853, 8.526, 5.22], [12.22, 6.376, 11.433]], "Sn": [[8.274, 2.36, 7.816], [1.961, 12.43, 5.674], [8.167, 1.339, 2.914], [13.874, 5.871, 1.883], [9.539, 13.626, 9.837]]}}, "structure_relaxed_by_dft": {"cubic_cell_side_angstrom": 14.548, "positions_angstrom": {"Ge": [[13.096, 11.415, 1.825], [2.869, 1.947, 2.073], [0.775, 9.599, 8.017], [5.707, 2.731, 0.026], [13.183, 8.609, 14.067], [4.402, 0.505, 4.323], [3.148, 7.12, 7.465], [11.116, 4.158, 0.89], [4.807, 8.703, 5.392], [1.01, 1.682, 9.688], [0.698, 13.109, 11.341], [1.795, 8.311, 1.028], [3.973, 11.967, 12.477], [13.461, 14.242, 3.937], [7.366, 11.718, 13.689], [6.126, 4.942, 11.764], [8.356, 5.025, 14.448], [3.648, 4.21, 9.413], [11.977, 1.931, 8.55]], "Se": [[11.616, 3.003, 2.914], [9.569, 14.502, 12.391], [3.359, 1.871, 9.349], [0.533, 2.448, 2.227], [11.303, 10.971, 3.034], [6.348, 10.054, 10.728], [13.66, 10.458, 9.504], [0.661, 10.734, 11.257], [9.473, 11.324, 10.114], [5.345, 8.045, 7.615], [2.463, 10.979, 3.391], [11.498, 8.037, 12.514], [9.666, 12.374, 13.364], [12.113, 9.828, 6.581], [2.565, 7.896, 5.306], [8.138, 9.546, 1.572], [8.379, 3.666, 4.26], [6.089, 11.755, 6.996], [9.873, 6.168, 1.299], [0.741, 13.953, 9.144], [2.539, 11.122, 7.708], [13.01, 10.96, 14.038], [13.897, 12.778, 5.737], [6.921, 3.638, 6.082], [14.158, 2.87, 8.171], [10.065, 0.109, 2.343], [6.701, 0.773, 0.895], [4.268, 6.257, 12.428], [13.189, 4.552, 14.337], [0.461, 9.717, 2.683], [14.057, 13.582, 1.749], [8.369, 12.053, 6.473], [6.333, 4.739, 1.093], [13.293, 13.647, 12.583], [5.985, 13.234, 12.53], [0.603, 2.304, 11.968], [4.013, 10.13, 10.954], [12.775, 8.02, 1.8], [5.915, 4.887, 9.394], [6.339, 2.651, 12.291], [2.594, 13.924, 12.51], [9.584, 3.016, 14.047], [12.59, 4.93, 3.896], [10.831, 2.693, 6.637], [3.345, 2.713, 14.444], [10.117, 6.612, 6.506], [14.308, 8.982, 5.975], [12.993, 1.4, 12.092], [11.884, 14.1, 8.641], [7.895, 8.654, 3.673], [6.879, 11.614, 1.482], [0.214, 1.651, 4.408], [2.92, 4.782, 7.251], [10.306, 7.419, 8.62], [4.169, 2.846, 3.85], [7.619, 0.427, 8.745], [3.243, 14.347, 6.253], [5.221, 11.031, 4.956], [9.402, 10.51, 7.842], [3.335, 14.199, 2.381], [3.012, 11.34, 0.008], [1.67, 7.743, 9.207], [0.806, 7.901, 13.446], [5.888, 7.384, 3.734], [12.543, 6.78, 9.235], [2.568, 4.983, 11.43], [1.984, 6.173, 2.065], [10.797, 2.652, 10.557], [6.659, 14.482, 4.795], [7.995, 6.234, 12.435], [3.934, 9.278, 0.753], [9.175, 4.151, 9.758], [11.11, 14.422, 4.443], [7.088, 9.478, 12.883], [10.863, 8.592, 5.138], [12.137, 6.046, 11.382]], "Sn": [[8.553, 2.619, 7.811], [1.85, 12.29, 5.53], [7.914, 1.378, 3.085], [14.017, 5.73, 1.898], [9.663, 13.898, 9.87]]}}, "run_times": ["melt and quench on a learned NEP in LAMMPS, and an anneal on PET-MAD-S 1.6, 6 runs (100 atoms): 682 to 1,176 s each on 4 vCPUs (AMD EPYC, Intel Xeon).", "r²SCAN+rVV10 relaxation in VASP, 6 runs (100 atoms): 448 to 1,240 s each on 16 vCPUs (AMD EPYC, Intel Xeon).", "r²SCAN response to a field in VASP, 4 runs (100 atoms): 1,465 to 3,183 s each on 16 vCPUs (AMD EPYC, Intel Xeon).", "r²SCAN+rVV10 force constants in VASP, 4 runs (100 atoms): 449 to 783 s each on 16 vCPUs (AMD EPYC, Intel Xeon).", "r²SCAN+rVV10 elastic constants in VASP, 6 runs (100 atoms): 607 to 1,393 s each on 16 vCPUs (AMD EPYC, Intel Xeon).", "HSE06 levels in VASP, 4 runs (100 atoms): 159 to 541 s each on 16 vCPUs (AMD EPYC).", "r²SCAN optical spectrum in VASP, 4 runs (100 atoms): 421 to 1,319 s each on 16 vCPUs (AMD EPYC)."]}